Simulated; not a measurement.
{"formula": "ScNiRhAu", "space_group": "Pmmm", "property": "magnetic ground state among collinear orders", "method": {"name": "r²SCAN", "program": "our DFT code", "known_error": "On metals of V to Ni other than oxides and halides in our tests, it told rightly whether a magnet has a net moment or is an antiferromagnet in 82 of 96, made strong magnets' net moments 14% too large on average, and gave moments to 13 of 22 that have no magnetic order. Its competing phases and elements may have used any of our builds. Put on one zero, their energies agreed within 0.13 meV per atom in nine of ten, but about one magnetic run in fifty ended in another state."}, "notes": ["The moments are spins alone, and a site's is that within a sphere whose radius is about 0.4 of its atom's shortest bond.", "The values with spin–orbit coupling rest on a further run, with no atom moved and the spins started along c. All the others leave it out.", "Moments that are too large can reverse the polarisation's sign, as they do in iron.", "In our tests r²SCAN made most magnetic metals' net moments too large, a few by over half. A weak moment can be several times too large, and even a large one may not be real."], "caution": "Some of these results are doubtful; see the notes after them.", "structure": {"cell": {"a": 3.779, "b": 3.829, "c": 4.12}, "sites": [["Sc", "1a", 0, 0, 0], ["Ni", "1d", 0.5, 0, 0.5], ["Rh", "1f", 0.5, 0.5, 0], ["Au", "1g", 0, 0.5, 0.5]], "relaxed_in": "r²SCAN", "starting_structure": "a calculated one from the Alexandria database"}, "values": {"magnetic_order": "ferromagnetic", "kind_of_order_is_decided_in_this_method": true, "net_moment_μB_per_formula_unit": 0.57, "magnetisation_T": 0.11, "site_moments_μB": {"Sc": -0.06, "Ni": 0.51, "Rh": 0.22, "Au": 0.04}, "spin_polarisation_at_fermi_level_percent": -66, "with_spin_orbit": {"sizes_of_spin_moments_μB": {"Ni": 0.52, "Rh": 0.22}, "net_spin_moment_μB_per_formula_unit": 0.58}, "without_it_on_the_same_k_points": {"sizes_of_spin_moments_μB": {"Ni": 0.51, "Rh": 0.22}, "net_spin_moment_μB_per_formula_unit": 0.57}, "list_of_orders": [{"order": "parallel spins", "energy_meV_per_magnetic_atom": 0}, {"order": "spins opposed in all of the Ni–Ni pairs at 3.78 Å, all at 3.83 Å and all at 4.12 Å (0.4 μB on Ni and no moment on Rh)", "energy_meV_per_magnetic_atom": 22}, {"order": "spins opposed in none of the Ni–Ni pairs at 3.78 Å, all at 3.83 Å and none at 4.12 Å (0.3 μB on Ni and no moment on Rh)", "energy_meV_per_magnetic_atom": 26}, {"order": "spins opposed in all of the Ni–Ni pairs at 3.78 Å, none at 3.83 Å and all at 4.12 Å (0.3 μB on Ni and no moment on Rh)", "energy_meV_per_magnetic_atom": 28}]}, "ground_state": {"method": "r²SCAN", "program": "our DFT code", "energy_above_hull_meV_per_atom": 23}, "repeats": [{"of": "relaxation and ground state", "report": ["VASP relaxed ScNiRhAu again in r²SCAN, from our DFT code's structure but with its own starting spins, with VASP's own PAW files and energies of the elements. Our DFT code's values are in brackets.", "It has space group Pmmm, with a = 3.781 Å (3.779 Å), b = 3.827 Å (3.829 Å), c = 4.120 Å (4.120 Å).", "Formation energy: −0.602 eV per atom (−0.605).", "Volume: 14.90 Å³ per atom (14.90).", "Gap: 0.00 eV (0.00).", "Net moment: 0.58 μB per formula unit (0.57).", "Largest site moment: 0.52 μB (0.51).", "Magnetism: ferromagnetic, with a net moment of 0.58 μB per formula unit (μ₀M = 0.114 T). The moments within atomic spheres, whose radii are about 0.4 of each atom's shortest bond and so grow with it, are Sc −0.07, Ni 0.52, Rh 0.22, Au 0.04 μB.", "This is the lowest state found from 11 collinear starts. On the structure relaxed from parallel spins, rougher runs with fewer k-points give the states these energies in meV per Ni, by the share of Ni–Ni pairs that are opposed: parallel, 0; all at 3.79 Å, all at 3.81 Å and all at 4.12 Å (0.4 μB on Ni and no moment on Rh), +20; all at 3.79 Å, none at 3.81 Å and all at 4.12 Å (0.3 μB on Ni and no moment on Rh), +25; none at 3.79 Å, all at 3.81 Å and none at 4.12 Å (0.4 μB on Ni and no moment on Rh), +26. With each relaxed and with the full k-points, the best other state lies 18.8 meV per Ni higher. The list leaves out further states, from +29 up."], "run_times": {"this_calculation": ["VASP, r²SCAN single point, 16 runs (light settings): from 1.8 min (4 atoms, 96 k-points, spin-polarised) to 2.2 h (8 atoms, 320 k-points, spin-polarised) on 4 vCPUs, summing to 5.2 h.", "VASP, r²SCAN single point, 3 runs (8 atoms, spin-polarised): from 11 min (320 k-points, light settings) to 31 min (10×10×10 k-mesh) on 16 vCPUs (AMD EPYC), summing to 54 min.", "The learned potential PET-OMat, finite-difference Hessian to precondition DFT's relaxation, 5 runs: from 9 s (4 atoms) to 13 s (8 atoms) on 4 vCPUs (AMD EPYC), summing to 57 s.", "VASP, r²SCAN relaxation, 4 runs (spin-polarised): from 3.1 min (4 atoms, 336 k-points, 2 steps) to 27 min (4 atoms, 1,800 k-points, 3 steps) on 16 vCPUs, summing to 70 min.", "VASP, r²SCAN relaxation (8 atoms, 10×10×10 k-mesh, spin-polarised, 2 steps): 18 min on 32 vCPUs (Intel Xeon).", "VASP, r²SCAN single point with band energies (4 atoms, 2,000 k-points, bands at 320 k-points, spin-polarised): 21 min on 16 vCPUs (AMD EPYC).", "Together these used 69 vCPU-hours."]}}], "notes_on_the_results": {"notes": ["By their coarse meshes of k-points, the list's energies can be several meV off.", "The polarisation is averaged over about 0.1 eV, and is negative since it favours the minority spin.", "This is the lowest state found from 11 collinear starts. The list's distances and energies, per Ni, are from rougher runs with fewer k-points, on the structure relaxed from parallel spins. With the two compared states relaxed and with the full k-points, the best other state lies 18.5 meV per Ni higher. The list leaves out further states, from +29 up."]}}